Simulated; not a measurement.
{"formula": "TlSbSe2", "space_group": "P2_1/m", "property": "electric field gradients and quadrupole couplings", "method": {"name": "r²SCAN+rVV10", "program": "dft", "known_error": "In our tests on 74 crystals, 83 quadrupole couplings of various elements lay typically 10% from the measured ones, and within 25% four times in five, though small ones can be far off."}, "notes": ["The gradients are for atoms at rest. Vzz is the tensor's principal value of largest size. A coupling is the size of eQVzz/h, for the isotope's tabulated quadrupole moment Q (Stone, IAEA, INDC(NDS)-0833, 2021). A site's number counts its element's sites in the structure's order.", "Spin–orbit coupling is left out, which can move the gradients at and beside Tl and Sb. In our tests it moved some heavy elements' by next to nothing, and Bi's in Bi₂Se₃ by over half.", "We haven't compared a gradient at Tl1 and Tl2 with measurement, so the known error doesn't cover it.", "The remaining notes are on the crystal's structure and ground state.", "Without spin–orbit coupling, a narrow gap in r²SCAN+rVV10 of a compound of Sb, Te, Hg or Tl can be too wide as well as too narrow."], "values": {"sites": {"Tl1": {"Vzz_1e21_V_per_m2": -13.0, "asymmetry": 0.57}, "Tl2": {"Vzz_1e21_V_per_m2": -8.43, "asymmetry": 0.69}, "Sb1": {"Vzz_1e21_V_per_m2": -16.8, "asymmetry": 0.03, "Vzz_axis": "along c", "isotope": "121Sb", "quadrupole_coupling_size_MHz": 220, "highest_NQR_line_MHz": 66.0}, "Sb2": {"Vzz_1e21_V_per_m2": -17.8, "asymmetry": 0.0, "Vzz_axis": "at 17° to its shortest bond (to Se)", "isotope": "121Sb", "quadrupole_coupling_size_MHz": 234, "highest_NQR_line_MHz": 70.2}, "Se1": {"Vzz_1e21_V_per_m2": 22.2, "asymmetry": 0.33}, "Se2": {"Vzz_1e21_V_per_m2": -19.2, "asymmetry": 0.26}, "Se3": {"Vzz_1e21_V_per_m2": -20.8, "asymmetry": 0.36}, "Se4": {"Vzz_1e21_V_per_m2": 20.4, "asymmetry": 0.28}}}, "structure": {"cell": {"a": 9.125, "b": 4.1, "c": 12.734, "beta": 109.8}, "sites": [["Tl", "2e", 0.0551, 0.25, 0.3558], ["Tl", "2e", 0.6862, 0.25, 0.1416], ["Sb", "2e", 0.1876, 0.25, 0.1106], ["Sb", "2e", 0.5818, 0.25, 0.3894], ["Se", "2e", 0.0603, 0.25, 0.8954], ["Se", "2e", 0.2073, 0.25, 0.6067], ["Se", "2e", 0.6065, 0.25, 0.8852], ["Se", "2e", 0.6541, 0.25, 0.6049]], "relaxed_in": "r²SCAN+rVV10", "starting_structure": "a measured one from the Crystallography Open Database"}, "ground_state": {"method": "r²SCAN+rVV10", "program": "dft", "energy_above_hull_meV_per_atom": 0, "magnetic_order": "none"}, "notes_on_the_results": {"notes": ["By Löwdin's projections, Sb1's p orbital along the axis of Vzz holds 0.90 electrons, and the two across it 0.80 each on average; Sb2's p orbital along the axis of Vzz holds 0.90 electrons, and the two across it 0.80 each on average. These counts move charge from anions to cations, so they compare only between sites with like neighbours, and to about 0.03 electron. In our tests an imbalance of under 0.2 electron followed the gradient poorly.", "The remaining notes are on the crystal's structure and ground state.", "The crystal's relaxation began in space group P2_1 with 16 atoms in the primitive cell, and ended within 0.03 Å of the higher symmetry of space group P2_1/m."]}, "run_times": {"this_property": ["r²SCAN+rVV10 single point with electric field gradients (16 atoms, 96 k-points): 24 s on 16 vCPUs (AMD EPYC).", "r²SCAN+rVV10 single point (16 atoms, 96 k-points): 36 s on 16 vCPUs (AMD EPYC).", "Together these used 16 vCPU-minutes."]}}